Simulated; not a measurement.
{"step": "CH2C(O)O* → CHC(O)O* + H*", "face": "Mo(110)", "about": "Part of a network of reactions for the thermal atomic layer deposition of Mo on itself. The slab was cut from the crystal at rev-vdW-DF2's lattice (a = 3.149 Å), and is 6.7 Å thick, with its lowest 50% of atoms held. In rev-vdW-DF2's tests of this slab with Cl, CO and an adatom, a finer k-mesh than the energies' moved an energy of adsorption by up to 0.03 eV (1.5%), a wider cell (where the site was the same) by 0.02 eV (0.8%), and more held layers by 0.02 eV (0.9%), where the percentages are of those energies' mean size. ", "method": "Plane-wave PAW DFT in our DFT code. rev-vdW-DF2 made the structures and vibrations, from starts that learned potentials proposed, and r²SCAN+rVV10, optB88-vdW and RPBE are single points on those structures. optB88-vdW is close kin to rev-vdW-DF2, so their agreement shows little, and RPBE has no dispersion, so it binds large fragments too weakly. A star marks what is adsorbed. Each fragment is alone in its cell on a clean face, where a film that grows is crowded and rough. Energies are electronic, with no zero-point energy unless they say so. The slab is Mo64, with its lowest 32 atoms held, in a cell of 1.12 nm² by 22.5 Å, with a dipole correction. Its k-mesh is 2×2 shifted for structures and 3×3 for energies, which are extrapolated from a Gaussian smearing of 0.2 eV. Each energy had a search for lower electronic states. rev-vdW-DF2's also tested for a magnet, and the other methods have spin only where it found one. Wavenumbers are with the slab held still, so by the reduced mass the stretch of a bond to one of its atoms is too low, by up to about half where that atom is much the lighter. Reactants and products are each at their lowest found, and apart, from runs that aren't among those timed here. Atoms count as bonded within 1.22 times the sum of their covalent radii plus 0.1 Å, and hollows of different stacking aren't told apart.", "search": "The learned potential PET-MAD began 18 scans and 40 guesses with the bonds half made, and refined the lowest, which it also tried at 24 other places. Another learned potential climbed from 32 copies of the lowest tops. DFT tried 4 of the lowest paths, and a lower one may exist. Moves between sites and conformers are taken to be faster than the step. One calculator jumped between all these structures, which is the likely cause of any warning on its trajectory's energy.", "known_errors": ["Against 15 barriers of small molecules on Ru, Rh, Ir and NiAl, derived from measurements (three are those of functionals that match molecular beams, one of them RPBE), the mean absolute error was 0.41 eV (46% of the mean size) in rev-vdW-DF2, 0.50 (55%) in r²SCAN+rVV10, 0.35 (39%) in optB88-vdW and 0.16 (18%) in RPBE. On average rev-vdW-DF2 put the 7 from the gas 0.56 eV (77%) too low, the 5 splittings on the surface 0.29 eV (31%) too low and the 3 recombinations 0.28 eV (22%) too high. In rev-vdW-DF2, 29 differences between them of over 0.2 eV (0.87 on average) were 58% off, and 86% had the right sign. So rev-vdW-DF2 missed our pass mark (0.2 eV and 25%, with differences under 50% off and 85% right in sign). RPBE met it. Trends between faces are barely tested. No measured case had a halogen, a precursor or a large ligand, or was on Mo or a silicide.", "A random 162 steps were searched again on PET-MAD alone, about three times as hard and from another seed. In rev-vdW-DF2 its top was over 0.1 eV lower (about 14% of a typical barrier) in 24, and that much higher in 11. Only 10 of the lower ones were converged saddles that lead to the products, and those were at most 0.5 eV lower.", "As a test of the program alone, VASP made r²SCAN+rVV10 single points on the same structures for 1099 steps of smaller fragments without spin. Its barriers differed from our DFT code's by a mean 0.004 eV (0.6% of their mean size), and by at most 0.03."], "outcome": "The top is a saddle that was converged on DFT's forces, with a negative curvature along its mode. DFT relaxations from its two sides gave the structures before and after it. Those could stop at 0.05 eV/Å, so either may be a shelf and no true minimum.", "top_above_the_reactants_eV": {"rev-vdW-DF2": 1.12, "r²SCAN+rVV10": 1.2, "optB88-vdW": 1.2, "RPBE": 0.99, "range": "0.21 eV, 19% of their mean size (0.08 eV without RPBE)"}, "reaction_energy_eV": {"rev-vdW-DF2": 0.02, "r²SCAN+rVV10": 0.03, "optB88-vdW": 0.09, "RPBE": -0.13, "range": "0.22 eV, of values near zero (0.07 eV without RPBE)", "signs": "differ, but only by RPBE's"}, "rates": {"about": "By transition-state theory, at kT/h over the highest in free energy of the top and the two sides, with no tunnelling, diffusion or count of equivalent paths. Where two fragments meet, a constant is per site, and is to be multiplied by both coverages. The adsorbate's atoms vibrate harmonically on a rigid slab, with imaginary modes and those under 50 cm⁻¹ raised to that, which understates the entropy of what is loosely bound.", "°C": [200, 300, 400], "forward": {"rev-vdW-DF2_zero_point_change_to_the_top_eV": -0.21, "rev-vdW-DF2_prefactor_over_the_top_at_300_°C_per_s": "3.2e+13", "log10_rate_constant_per_s": {"rev-vdW-DF2": [3.8, 5.6, 6.8], "r²SCAN+rVV10": [2.8, 4.8, 6.2], "optB88-vdW": [2.9, 4.8, 6.2], "RPBE": [5.1, 6.7, 7.8], "range": [2.3, 1.9, 1.6], "range_without_RPBE": [1.0, 0.8, 0.6]}}, "backward": {"rev-vdW-DF2_zero_point_change_to_the_top_eV": -0.04, "rev-vdW-DF2_prefactor_over_the_top_at_300_°C_per_s": "1.5e+13", "log10_rate_constant_per_s": {"rev-vdW-DF2": [1.9, 3.9, 5.4], "r²SCAN+rVV10": [1.1, 3.3, 4.8], "optB88-vdW": [1.7, 3.8, 5.3], "RPBE": [1.7, 3.7, 5.2], "range": [0.8, 0.6, 0.6], "range_without_RPBE": [0.8, 0.6, 0.6]}}}, "in_rev-vdW-DF2": {"apart": {"CH2C(O)O*": "C to 1 Mo; C to 2 Mo; O to 2 Mo (×2)", "CHC(O)O*": "C to 3 Mo; C to 1 Mo; O to 2 Mo", "H*": "H to 3 Mo"}, "along_the_path": {"before": {"eV_against_the_top_on_the_structures_mesh": -0.43, "parting_C1–H3_Å": 1.15, "bonded": "C to 3 Mo; H to 1 Mo; C to 1 Mo; O to 3 Mo"}, "top": {"eV_against_the_top_on_the_structures_mesh": 0.0, "parting_C1–H3_Å": 1.62, "bonded": "C to 3 Mo; H to 1 Mo; C to 1 Mo; O to 3 Mo"}, "after": {"eV_against_the_top_on_the_structures_mesh": -1.04, "parting_C1–H3_Å": 2.82, "bonded": "C to 3 Mo; H to 3 Mo; C to 1 Mo; O to 2 Mo"}}, "at_the_top": {"bonds_to_the_slab_Å": {"C1–Mo(s)": [2.28, 2.31, 2.38], "H3–Mo(s)": [1.8], "C4–Mo(s)": [2.48], "O5–Mo(s)": [2.16, 2.16, 2.42]}, "own_bonds_Å": {"C1–H2": 1.11, "C1–C4": 1.49, "C4–O5": 1.47, "C4–O6": 1.2}, "bader_charge_e": -1.49, "bader_charges_e": {"C1": -0.56, "H2": 0.07, "H3": -0.15, "C4": 1.32, "O5": -1.07, "O6": -1.1}, "work_function_eV": {"clean": 4.84, "with_it": 5.25}, "d_band_centre_of_the_bonded_atoms_when_clean_eV": -0.21, "largest_move_of_a_slab_atom_Å": 0.15, "wavenumbers_cm-1": "1015i 70 122 210 235 292 327 375 533 552 628 676 796 944 1082 1621 1729 2875", "structure_Å": "C1 0.00 0.00 1.65; H2 0.52 -0.71 2.33; H3 -1.58 -0.38 1.73; C4 -0.14 1.29 2.37; O5 -0.83 2.24 1.50; O6 0.25 1.63 3.46; Mo(s) -1.32 -0.95 0.05; Mo(s) 1.45 -1.01 0.06; Mo(s) 0.55 1.52 0.01; Mo(s) -2.33 1.68 0.06; Mo(s) -0.45 4.14 0.05"}}, "run_times": ["a search for a fragment's poses with the learned potential PET-MAD (70 atoms): 222 s on 16 vCPUs (AMD EPYC).", "a search for a step's saddles with the learned potential PET-MAD (70 atoms): 539 s on 16 vCPUs (AMD EPYC).", "rev-vdW-DF2 search for a saddle and its ends in our DFT code, with the learned potential PET-MAD choosing the steps, 2 runs (70 atoms): 931 to 1,486 s each on 16 vCPUs (AMD EPYC).", "rev-vdW-DF2 relaxation of a slab in our DFT code (64 atoms): 29 s on 16 vCPUs (AMD EPYC).", "rev-vdW-DF2 single point on a slab in our DFT code, with a search for lower electronic states, 3 runs (64 to 70 atoms): 19 to 293 s each on 16 vCPUs (AMD EPYC).", "r²SCAN+rVV10 single point on a slab in our DFT code, with a search for lower electronic states, 2 runs (64 to 70 atoms): 123 to 129 s each on 16 vCPUs (AMD EPYC).", "optB88-vdW single point on a slab in our DFT code, with a search for lower electronic states, 2 runs (64 to 70 atoms): 37 to 70 s each on 16 vCPUs (AMD EPYC).", "RPBE single point on a slab in our DFT code, with a search for lower electronic states, 2 runs (64 to 70 atoms): 32 to 61 s each on 16 vCPUs (AMD EPYC).", "searches for saddles and their ends with a learned potential, and not DFT (70 atoms): 15 s on one shared H100.", "rev-vdW-DF2 force constants of an adsorbate by finite differences in our DFT code (70 atoms): 667 s on 16 vCPUs (AMD EPYC)."]}